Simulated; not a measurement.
{"formula": "Mn2FeWO6", "space_group": "P1", "property": "lattice thermal conductivity", "of": {"temperature_K": 600}, "method": {"name": "the phonons' Boltzmann equation with three-phonon, four-phonon and isotope scattering but none by spins, and wave-like tunnelling between branches, on forces from r²SCAN+U", "program": "The DFT code, phono3py 4.13 and FourPhonon 1.3, with our own scripts for the force constants", "known_error": "In our tests near 300 K, some in PBEsol, crystals that were too anharmonic for this method or had imaginary modes came out at 0.3 to 4 times the measured value."}, "notes": ["Those differ slightly, which adds to the error of any difference between the runs, and can by itself fail a check.", "The crystal is taken as perfectly ordered, and any mixing of its elements on one kind of site, as in a solid solution, would usually lower the conductivity, and greatly if their masses differ widely.", "The forces are those of the antiferromagnetic state that was calculated, at 0 K. Heat that the spins carry is left out, and so is their scattering of phonons. That scattering would lower the lattice's part, above all where the spins are disordered. In our test at 300 K, MnF₂, MnO and MnTe, and NiO and Fe₂O₃ with a U, came out at 0.7 to 1.4 times their measured conductivities, but Cr₂O₃ at 3.4 times.", "An element's sites are numbered in the order in which the structure lists them.", "Wavevectors q are in the reciprocal axes of the conventional cell.", "The values leave out spin–orbit coupling.", "The remaining notes are on the crystal's structure and ground state.", "In our tests on oxides, the gap in r²SCAN with a U missed measured ones by 0.5 eV on average, and was about as often too wide as too narrow.", "With spin–orbit coupling a gap in r²SCAN+U is usually too narrow, so it needn't be nearer the real one than the gap without.", "r²SCAN+U can choose the wrong magnetic order, or give one to a crystal that really has none.", "With a U, an order of the d orbitals can distort a crystal far more than it really does."], "caution": "Some of these results are doubtful; see the notes after them.", "values": {"conductivity_W_per_m_K": null}, "structure": {"cell": {"a": 5.286, "b": 5.292, "c": 5.53, "alpha": 117.43, "beta": 91.47, "gamma": 119.3}, "sites": [["Mn", "1a", 0, 0, 0], ["Mn", "1a", 0.4925, 0.9879, 0.4834], ["Fe", "1a", 0.7721, 0.546, 0.3276], ["W", "1a", 0.2813, 0.5623, 0.8448], ["O", "1a", 0.0815, 0.7247, 0.1225], ["O", "1a", 0.1635, 0.7041, 0.6335], ["O", "1a", 0.399, 0.4705, 0.1296], ["O", "1a", 0.5326, 0.4598, 0.6458], ["O", "1a", 0.6447, 0.0334, 0.1155], ["O", "1a", 0.9291, 0.1088, 0.6478]], "relaxed_in": "r²SCAN+U (U = 1.7 eV on Mn, 2.5 eV on Fe and 3 eV on W)", "starting_structure": "a calculated one from the Materials Project"}, "ground_state": {"method": "r²SCAN+U", "program": "dft", "energy_above_hull_meV_per_atom": 33, "magnetic_order": "antiferromagnetic"}, "notes_on_the_results": {"notes": ["The conductivity isn't settled, since at 600 K the calculated widths of its phonons are on average 9.1% of their frequencies, and we trust this perturbation theory only up to 8%. The fitted force constants give no imaginary phonon.", "The solution itself came to 1.96 W/(m K), as a mean over directions. That and the figures below may be far off, and count as no values. In our tests, crystals that were too anharmonic mostly came out at 0.4 to 0.9 times their measured conductivities, but CuI at 4 times. The force constants were fitted to the forces in 142 randomly displaced supercells, with Born charges found by perturbation theory with PBEsol+U, on the crystal as relaxed in that, with a U of 3.5 eV on Fe, 3.9 eV on Mn and 6.2 eV on W.", "By direction, the solution came to 2.14 W/(m K) along a, 1.99 along b and 1.90 along c, and its principal values are 1.81, 1.87 and 2.20. The lowest lies 26° from the normal to a and b.", "The heat capacity is 3.42 MJ/(m³ K). In displacements as large as classical thermal motion's, the cubic forces are 25% of the harmonic ones. The strongest bonds set that figure, which says little of a loosely held atom. Over all the modes, most of which carry little heat, the phonons' widths are on average 9.1% of their frequencies. Four-phonon collisions make 14% of the scattering of those that carry the heat.", "Half of the heat is carried by phonons below 49 cm⁻¹, and nine tenths below 182, in a spectrum that reaches 788 and whose widest gap runs from 728 to 769. Half is carried by free paths of over 12 nm, in modes that hold 0.38% of the heat capacity. Half is carried by phonons that are faster than 2.7 km/s, and half by those that live longer than 3.7 ps. These medians follow whichever modes still carry the heat, so more scattering can raise them.", "By frequency, in steps of 50 cm⁻¹ from zero, the shares of the heat are 50, 31, 6, 4, 2, 2 and 1%, with 4% above 350. By branch, counted from the lowest at each wavevector, the first 6 carry 23, 31, 28, 2, 2 and 2%, and the other 24 together 13%.", "These are the 8 modes with the largest shares of the heat on this mesh of 1,089 wavevectors, each with its number of equivalent wavevectors, its frequency, speed and lifetime, and their joint share: branch 3 at q = (0, 0, 1/9), ×2, 44 cm⁻¹, 5.4 km/s, 15 ps, 4.5%; branch 3 at q = (1/11, −1/11, 0), ×2, 43 cm⁻¹, 6.0 km/s, 9.9 ps, 3.4%; branch 3 at q = (1/11, 0, 0), ×2, 43 cm⁻¹, 6.0 km/s, 9.1 ps, 3.1%; branch 3 at q = (0, 1/11, −1/9), ×2, 44 cm⁻¹, 5.7 km/s, 7.6 ps, 2.5%; branch 2 at q = (1/11, 0, −1/9), ×2, 28 cm⁻¹, 2.9 km/s, 24 ps, 1.9%; branch 1 at q = (0, 1/11, 0), ×2, 21 cm⁻¹, 2.8 km/s, 25 ps, 1.9%; branch 2 at q = (0, 1/11, 0), ×2, 24 cm⁻¹, 3.2 km/s, 18 ps, 1.8%; branch 1 at q = (1/11, −1/11, 1/9), ×2, 26 cm⁻¹, 3.0 km/s, 19 ps, 1.6%. The modes nearest Γ also stand for the longer waves that the mesh misses, so their shares, and those of the lowest frequencies, depend on the mesh.", "It would be 11% higher without four-phonon scattering, the same with one isotope of each element, and the same by relaxation times, which treat every collision as resisting the flow. Tunnelling between modes gives 37% of it, or 0.73 W/(m K), which is left out of the shares of the heat above. Our own correction for the longest sound waves, which phono3py's mesh samples poorly, gives 11% of the conductivity. In grains of 100 nm, whose walls scatter every phonon, it is 1.72 W/(m K), or 88% as much. Of the heat in those grains, tunnelling aside, half is carried below 58 cm⁻¹ and nine tenths below 223, and the lowest three branches carry 77%. With the bulk crystal's tunnelling, the conductivity within such a grain is 1.90 W/(m K) along a, 1.78 along b and 1.64 along c. Tunnelling isn't calculated again for the mean values without four-phonon scattering, with one isotope of each element and in grains, but is held at 0.73 W/(m K).", "By the fitted force constants, the lowest optical mode at Γ is 107 cm⁻¹, with 78% of its kinetic energy on Mn (74% on Mn1) and 16% on W; and the lowest mode of the waves that double the cell, at q = (0, 0, 1/2), is 71 cm⁻¹, with 56% of its kinetic energy on W, 26% on Mn (15% on Mn1 and 12% on Mn2) and 17% on O.", "At 600 K its phonons are strongly damped. Heat then also shifts their frequencies, which is left out, and can change the value by a third or more.", "A separate calculation of its harmonic spectrum, by frozen waves, found no imaginary mode at its own wavevectors.", "The remaining notes are on the crystal's structure and ground state.", "The crystal's relaxation began in space group R3 with 10 atoms in the primitive cell, and didn't keep that symmetry.", "The lowest calculated mixture of competing phases rests on the fitted energy of Fe, with which that metal's compounds are usually off by 0.1 eV for each of its atoms, and seldom by over 0.3. Alloys and other metal-rich compounds of Fe are left out in r²SCAN+U, and one of them might lower the mixture."]}, "run_times": {"this_property": ["Drawing of randomly displaced supercells: 5 s on 4 vCPUs (AMD EPYC).", "r²SCAN+U single point, 144 runs (spin-polarised): from 40 s (60 atoms, 2×2×2 k-mesh) to 9.3 min (100 atoms, 2×2×2 k-mesh) on 16 vCPUs, summing to 5.6 h.", "r²SCAN+U single point (80 atoms, 6 k-points, spin-polarised): 29 min on 16 vCPUs (AMD EPYC).", "r²SCAN+U single point (100 atoms, 2×2×2 k-mesh, spin-polarised): 31 min on 32 vCPUs (Intel Xeon).", "r²SCAN+U single point, with its SCF unconverged (100 atoms, 2×2×2 k-mesh, spin-polarised): 23 min on 16 vCPUs (AMD EPYC).", "PBEsol+U single point, 3 runs (20 atoms, spin-polarised): from 13 s (60 k-points) to 34 s (196 k-points) on 16 vCPUs (AMD EPYC), summing to 63 s.", "PBEsol+U single point, 2 runs (20 atoms, 24 k-points, spin-polarised, light settings): 12 to 19 s each on 4 vCPUs (AMD EPYC).", "PBEsol+U search for the lowest filling of the orbitals, 2 runs (20 atoms, 12 k-points, spin-polarised, light settings): 9 to 47 s each on 4 vCPUs (AMD EPYC).", "PBEsol+U relaxation (20 atoms, 60 k-points, spin-polarised, 6 steps): 26 s on 16 vCPUs (AMD EPYC).", "PBEsol+U single point with band energies, 2 runs (20 atoms, 196 k-points, spin-polarised): 36 s (bands at 37 k-points) and 52 s (bands at 134 k-points) on 16 vCPUs (AMD EPYC).", "PBEsol+U DFPT permittivity and Born charges with their ground state (20 atoms, 75 k-points, 144-point k-mesh for the field's response in a reduced basis, spin-polarised): 5.2 min on 16 vCPUs (AMD EPYC).", "phono3py and FourPhonon, phonon Boltzmann transport with three-phonon scattering and randomly sampled four-phonon processes, after a fit of force constants to given forces (10 atoms, 1,089 three-phonon q-points): 25 min on 16 vCPUs (Intel Xeon).", "Together these used 128 vCPU-hours."]}}